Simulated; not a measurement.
{"formula": "BaB2Te2S6", "space_group": "P-1", "property": "effective masses", "method": {"name": "r²SCAN+rVV10 without spin–orbit coupling or phonons, as the bare bands' conductivity masses, averaged over each edge's carriers at 300 K", "program": "The DFT code and BoltzTraP2 26.3.1", "known_error": "In our tests against HSE06 with spin–orbit coupling, r²SCAN's mean masses were 8% off for the electrons of 12 semiconductors and 13% off for the holes of nine, which were mostly too light."}, "notes": ["A carrier's mass is the harmonic mean over directions.", "The distance to the next band is the least at one k-point, among the states within 0.1 eV of the edge.", "Spin–orbit coupling on its heavy atoms can change the masses markedly.", "Coordinates of k are in the reciprocal axes of the conventional cell.", "The remaining notes are on the crystal's structure and ground state.", "Without spin–orbit coupling, a narrow gap in r²SCAN+rVV10 of a compound of Sb, Te, Hg or Tl can be too wide as well as too narrow."], "caution": "Some of these results are doubtful; see the notes after them.", "values": {"electron_mass_mₑ": 1.6, "electron_masses_by_direction_mₑ": {"at 12° from a": 0.85, "at 2° from c": 1.6, "at 3° from the normal to the ac plane": 7.9}, "electron_density_of_states_mass_mₑ": 2.5, "effective_density_of_conduction_states_at_300_K_per_cm3": 1e+20, "conduction_bottom_at": "zone-boundary point k = (0, 0, 0.5)", "distance_to_the_next_conduction_band_eV": 0.64, "hole_mass_mₑ": 1.8, "hole_masses_by_direction_mₑ": {"at 5° from [01−1]": 1.2, "at 32° from a": 1.8, "at 13° from [1−10]": 3.7}, "hole_density_of_states_mass_mₑ": 2.8, "effective_density_of_valence_states_at_300_K_per_cm3": 1.2e+20, "valence_top_at": "near k = (0.03, 0.43, 0.5)", "distance_to_the_next_valence_band_eV": 0.28}, "structure": {"cell": {"a": 4.653, "b": 5.493, "c": 12.737, "alpha": 91.26, "beta": 100.47, "gamma": 66.55}, "sites": [["Ba", "1a", 0, 0, 0], ["B", "2i", 0.5313, 0.1859, 0.2121], ["Te", "2i", 0.1554, 0.1237, 0.5795], ["S", "2i", 0.2462, 0.1724, 0.7802], ["S", "2i", 0.3642, 0.3649, 0.0873], ["S", "2i", 0.5118, 0.325, 0.3448]], "relaxed_in": "r²SCAN+rVV10", "starting_structure": "a calculated one from the Alexandria database"}, "ground_state": {"method": "r²SCAN+rVV10", "program": "dft", "energy_above_hull_meV_per_atom": 119, "magnetic_order": "none"}, "notes_on_the_results": {"notes": ["HSE06 puts the valence top at zone-boundary point k = (0, 0.5, 0.5), so the holes' masses may differ from these.", "The remaining notes are on the crystal's structure and ground state.", "The crystal's relaxation moved far from the starting structure."]}, "run_times": {"this_property": ["r²SCAN+rVV10 single point with band energies, 6 runs (11 atoms, 84 k-points): from 7 s (bands at 2 k-points) to 17 s (bands at 308 k-points) on 16 vCPUs (AMD EPYC), summing to 77 s.", "BoltzTraP2, band interpolation and Boltzmann transport (11 atoms, 3 bands, 651 irreducible k-points): 7 s on 4 vCPUs (Intel Xeon).", "Together these used 21 vCPU-minutes."]}}